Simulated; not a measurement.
{"formula": "Ni2HfAl", "space_group": "Fm-3m", "property": "the formation energy and the cohesive energy", "method": {"name": "the RPA on formation and cohesion, starting from the crystal as relaxed in r²SCAN", "program": "VASP 6.6.1", "as_run": ["VASP calculated the energy by the RPA, with exact exchange, on r²SCAN's orbitals, for the structure that r²SCAN relaxed, and moved no atom."], "by_quantity": ["formation energy, cohesive energy: RPA"], "in_general": "Exact exchange plus correlation in the random-phase approximation (RPA), on r²SCAN's orbitals, for the relaxed crystal, its elements and most free atoms, without vibrations. It takes metals and magnets. In our tests it missed 41 measured formation enthalpies by 0.05 eV per atom on average, and r²SCAN by 0.07. Twelve light insulators' cohesive energies were 0.1 to 0.4 eV per atom below the measurements in Goldzak et al. (2022). VASP gives the exchange and correlation energies. In a second check, our DFT code repeats them for the crystal and most elements, but no free atom. Our own scripts combine and extrapolate runs with several cutoffs, k-meshes, boxes and frozen cores.", "caveats": ["The error is judged from the changes with the k-mesh and from tests against a second program. The cohesive energy's error also has an allowance for the free atoms, which is largest, and partly a guess, for an open d shell. Both errors leave out the RPA's own error.", "The RPA's orbitals, r²SCAN's and not PBEsol's, were chosen here partly because they matched measured energies and volumes slightly better, in tests that may have included this crystal."]}, "notes": ["VASP calculated the energy by the RPA, with exact exchange, on r²SCAN's orbitals, for the structure that r²SCAN relaxed, and moved no atom.", "The exact exchange has a correction for the frozen outer core of Al, from separate runs with and without those shells in the valence.", "The error is judged from the changes with the k-mesh and from tests against a second program. The cohesive energy's error also has an allowance for the free atoms, which is largest, and partly a guess, for an open d shell. Both errors leave out the RPA's own error. The calculations went as far as 125 k-points for Ni₂HfAl, with reduced cutoffs on the finest mesh."], "structure": {"cell": {"a": 6.042}, "sites": [["Ni", "8c", 0.25, 0.25, 0.25], ["Hf", "4a", 0, 0, 0], ["Al", "4b", 0.5, 0.5, 0.5]], "relaxed_in": "r²SCAN", "starting_structure": "a calculated one from the Materials Project"}, "values": {"formation_energy_by_the_RPA_in_eV_per_atom": -0.59, "cohesive_energy_by_the_RPA_in_eV_per_atom": 5.11}, "notes_on_the_results": {"notes": ["Formation energy by the RPA: −0.59 ± 0.04 eV per atom, from ferromagnetic fcc Ni (space group Fm-3m), hcp Hf (space group P6_3/mmc) and fcc Al (space group Fm-3m), whose energies were found beforehand. r²SCAN makes the moments of metallic Ni too large, so the magnetic part of its energy is the RPA's on PBEsol's orbitals, which in VASP changes the metal's energy by only 0.001 eV for each Ni atom. Solid Ni, Hf and Al are as r²SCAN+rVV10 relaxed them.", "r²SCAN itself gives a formation energy of −0.636 eV per atom.", "Cohesive energy by the RPA: 5.11 ± 0.31 eV per atom, from free atoms, without zero-point motion. For comparison, it gives 4.3 ± 0.6 for ferromagnetic fcc Ni, 6.3 ± 0.3 for hcp Hf and 3.22 for fcc Al, in eV per atom.", "r²SCAN itself gives a cohesive energy of 5.45 eV per atom. On the same structure as the RPA, exact exchange alone gives −0.4 eV per atom, so that without correlation the crystal wouldn't be bound. All of these leave out spin–orbit coupling, which lowers a free atom of Hf, whose shell is open. That alone would make a measured cohesive energy lower."], "on_the_method": {"uncertainty_of_the_calculation": {"formation energy": "0.04 eV per atom", "cohesive energy": "0.31 eV per atom"}}}, "run_times": {"this_calculation": ["Choice of k-meshes: 1 s on 4 vCPUs (Intel Xeon).", "VASP, r²SCAN ground state (4 atoms, 18×18×18 k-mesh): 2.4 min on 16 vCPUs (AMD EPYC).", "VASP, RPA@r²SCAN total energy with its ground state (4 atoms, 3×3×3 k-mesh, 460 eV cutoff, all bands, 307 eV response cutoff): 4.8 min on 32 vCPUs (AMD EPYC).", "VASP, EXX@r²SCAN energy with its ground state, 2 runs (4 atoms, 3×3×3 k-mesh): 26 to 50 s each on 16 vCPUs (Intel Xeon).", "VASP, RPA@r²SCAN total energy at reduced cutoffs with its ground state, 2 runs (4 atoms, 380 eV cutoff, bands to 220 eV, 150 eV response cutoff): 84 s (3×3×3 k-mesh) and 4.1 min (4×4×4 k-mesh) on 16 vCPUs.", "VASP, RPA@r²SCAN total energy at reduced cutoffs with its ground state (4 atoms, 5×5×5 k-mesh, 380 eV cutoff, bands to 220 eV, 150 eV response cutoff): 6.1 min on 32 vCPUs (AMD EPYC).", "Together these used 8.3 vCPU-hours."]}}